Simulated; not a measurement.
{"formula": "Ti2Ta2Zn", "space_group": "Fmmm", "property": "magnetic ground state among collinear orders", "method": {"name": "r²SCAN", "program": "our DFT code", "known_error": "On metals with no moment on V to Ni or in an f shell in our tests, it told rightly whether a magnet has a net moment or is an antiferromagnet in 4 of 7, gave moments to 7 of 18 that have no magnetic order, and made weak magnets' moments several times too large. Its competing phases and elements may have used any of our builds. Put on one zero, their energies agreed within 0.13 meV per atom in nine of ten, but about one magnetic run in fifty ended in another state."}, "notes": ["The moments are spins alone, and a site's is that within a sphere whose radius is about 0.4 of its atom's shortest bond.", "The values with spin–orbit coupling rest on a further run, with no atom moved and the spins started along c. All the others leave it out.", "r²SCAN can give a metal moments that are too large, or that the real one lacks, and can choose the wrong order."], "caution": "Some of these results are doubtful; see the notes after them.", "values": {"magnetic_order": "antiferromagnetic", "kind_of_order_is_decided_in_this_method": true, "net_moment_μB_per_formula_unit": 0.0, "site_moments_μB": {"Ti": [0.63, -0.63], "Ta": [0.05, -0.05]}, "with_spin_orbit": {"sizes_of_spin_moments_μB": {"Ti": 0.63}}, "without_it_on_the_same_k_points": {"sizes_of_spin_moments_μB": {"Ti": 0.63}}, "list_of_orders": [{"order": "the ground state's order (spins opposed in none of the Ti–Ti pairs at 2.77 Å, 1/3 at 4.30 Å and all at 7.20 Å)", "energy_meV_per_magnetic_atom": -5.1}, {"order": "spins opposed in none of the Ti–Ti pairs at 2.77 Å, none at 4.30 Å and all at 7.20 Å", "energy_meV_per_magnetic_atom": -4.9}, {"order": "spins opposed in none of the Ti–Ti pairs at 2.77 Å, 1/3 at 4.30 Å and none at 7.20 Å", "energy_meV_per_magnetic_atom": -0.6}, {"order": "parallel spins", "energy_meV_per_magnetic_atom": 0}]}, "structure": {"cell": {"a": 3.508, "b": 4.305, "c": 22.461}, "sites": [["Ti", "8i", 0, 0, 0.4051], ["Ta", "8i", 0, 0, 0.1961], ["Zn", "4a", 0, 0, 0]], "relaxed_in": "r²SCAN", "starting_structure": "a calculated one from the Alexandria database"}, "ground_state": {"method": "r²SCAN", "program": "our DFT code", "energy_above_hull_meV_per_atom": 64}, "repeats": [{"of": "relaxation and ground state", "report": ["VASP relaxed Ti₂Ta₂Zn again in r²SCAN, from our DFT code's structure but with its own starting spins, with VASP's own PAW files and energies of the elements. Our DFT code's values are in brackets.", "It has space group Fmmm, with a = 3.502 Å (3.508 Å), b = 4.308 Å (4.305 Å), c = 22.473 Å (22.461 Å), and no atom shifted by more than 0.004 Å within the cell.", "Formation energy: −0.050 eV per atom (−0.048).", "Volume: 16.95 Å³ per atom (16.96).", "Gap: 0.00 eV (0.00).", "Net moment: 0.00 μB per formula unit (0.00).", "Largest site moment: 0.63 μB (0.63).", "Magnetism: antiferromagnetic, with no net moment. Spins are parallel out to 3.50 Å, and opposed in all of the Ti–Ti pairs at 4.27 Å and in none at 4.31 Å. The spins form alternating (001) layers, 4.3 to 7.0 Å apart. The moments within atomic spheres, whose radii are about 0.4 of each atom's shortest bond and so grow with it, are Ti ±0.63, Ta ±0.04 μB.", "This is the lowest state found from 13 collinear starts. On the structure relaxed from parallel spins, rougher runs with fewer k-points give the states these energies in meV per Ti, by the share of Ti–Ti pairs that are opposed: this order (none at 2.77 Å, all at 4.24 Å, none at 4.27 Å and all at 7.18 Å), −1.2; none at 2.77 Å, none at 4.24 Å, none at 4.27 Å and all at 7.18 Å, −1.1; parallel, 0; none at 2.77 Å, all at 4.24 Å, none at 4.27 Å and none at 7.18 Å, +0.3. With each relaxed and with the full k-points, this state lies 4.9 meV per Ti below parallel spins. The list leaves out further states, from +27 up."], "run_times": {"this_calculation": ["VASP, r²SCAN single point, 13 runs (light settings): from 98 s (5 atoms, 63 k-points, spin-polarised) to 29 min (10 atoms, 200 k-points, spin-polarised) on 4 vCPUs, summing to 3.0 h.", "VASP, r²SCAN single point, 8 runs (spin-polarised): from 4.0 min (5 atoms, 648 k-points) to 34 min (10 atoms, 324 k-points) on 16 vCPUs, summing to 2.3 h.", "The learned potential PET-OMat, finite-difference Hessian to precondition DFT's relaxation, 5 runs: from 8 s (10 atoms) to 11 s (5 atoms) on 4 vCPUs (AMD EPYC), summing to 46 s.", "VASP, r²SCAN relaxation, 4 runs (5 atoms, spin-polarised): from 4.5 min (240 k-points, 2 steps) to 12 min (648 k-points, 3 steps) on 16 vCPUs, summing to 33 min.", "VASP, r²SCAN relaxation (10 atoms, 140 k-points, spin-polarised, 5 steps): 24 min on 32 vCPUs (AMD EPYC).", "VASP, r²SCAN single point with band energies (5 atoms, 648 k-points, bands at 229 k-points, spin-polarised): 9.1 min on 16 vCPUs (AMD EPYC).", "Together these used 73 vCPU-hours."]}}], "notes_on_the_results": {"notes": ["By their coarse meshes of k-points, the list's energies can be several meV off.", "Spins are parallel out to 3.51 Å, and opposed in all of the Ti–Ti pairs at 4.26 Å and in none at 4.30 Å. The spins form alternating (001) layers, 4.3 to 7.0 Å apart.", "This is the lowest state found from 13 collinear starts. The list's distances and energies, per Ti, are from rougher runs with fewer k-points, on the structure relaxed from parallel spins. With the two compared states relaxed and with the full k-points, this state lies 5.1 meV per Ti below parallel spins. The list leaves out further states, from +27 up."]}}